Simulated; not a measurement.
{"formula": "Nb4GeB2P", "space_group": "P-6m2", "property": "relaxed structure and formation energy", "method": {"name": "r²SCAN", "program": "dft", "known_error": "On alloys and other crystals with few anions or none in our tests, it missed measured formation enthalpies by 0.05 eV per atom and volumes by 1.5% on average. Its competing phases and elements may have used any of our builds. Put on one zero, their energies agreed within 0.13 meV per atom in nine of ten, but about one magnetic run in fifty ended in another state."}, "notes": ["A learned potential took the relaxation's first steps, and DFT finished it. No distortion of lower symmetry was looked for, except any that an order of spins or orbitals brings, so the crystal may be unstable against one.", "The hull is built from a list of measured and predicted phases of these elements, in the same method. Most of those were relaxed by a learned potential and then loosely by DFT, which in a few left the potential's cell as it was.", "In our tests the cohesive energies of 22 transition metals missed by 0.4 eV per atom on average, and a compound carries its elements' errors in proportion.", "The states at the Fermi level are averaged over about 0.1 eV.", "A label such as Nb1 counts that element's sites, in the structure's order.", "Our list of phases has no other structure of this formula, so none was compared."], "structure": {"cell": {"a": 3.32, "c": 12.197}, "sites": [["Nb", "2g", 0, 0, 0.361], ["Nb", "2h", "1/3", "2/3", 0.1586], ["Ge", "1a", 0, 0, 0], ["B", "2i", "2/3", "1/3", 0.2573], ["P", "1d", "1/3", "2/3", 0.5]], "relaxed_in": "r²SCAN", "before_relaxation": {"source": "a calculated one from the Open Quantum Materials Database", "space_group": "P-6m2", "cell": {"a": 3.32, "c": 12.298}, "sites": [["Nb", "2g", 0, 0, 0.3611], ["Nb", "2h", "1/3", "2/3", 0.1591], ["Ge", "1a", 0, 0, 0], ["B", "2i", "2/3", "1/3", 0.2576], ["P", "1d", "1/3", "2/3", 0.5]]}}, "values": {"formation_energy_eV_per_atom": -0.761, "energy_above_hull_meV_per_atom": 68, "cohesive_energy_eV_per_atom": 6.43, "band_gap_eV": 0.0, "states_at_fermi_level_per_eV_per_atom": 0.39, "unenhanced_sommerfeld_coefficient_mJ_per_K2_per_mol_of_atoms": 0.91, "density_g_per_cm3": 7.09, "volume_Å3_per_atom": 14.55, "magnetic_order": "none", "dimensions_of_bonding": 3, "is_polar": false, "nearest_neighbours_Å": {"Nb–B": 2.26, "Nb–P": 2.56, "Nb–Ge": 2.72}, "neighbours": {"Nb1": "3 B at 2.30 Å, 3 P at 2.56 Å and 10 Nb (3 at 3.13, 6 at 3.32 and 1 at 3.39 Å) [NbB₃P₃ octahedron, angles 81 to 93°]", "Nb2": "3 B at 2.26 Å, 3 Ge at 2.72 Å and 9 Nb (3 at 3.13 and 6 at 3.32 Å)", "Ge": "6 Nb at 2.72 Å [trigonal prism]", "B": "6 Nb (3 at 2.26 and 3 at 2.30 Å)", "P": "6 Nb at 2.56 Å"}, "shortest_distances_of_other_pairs_Å": {"Ge–Ge": 3.32}, "lowest_mixture_of_other_formulas": [{"formula": "Nb5Ge3B", "space_group": "P6_3/mcm", "share_of_atoms": 0.375, "formation_energy_eV_per_atom": -0.632, "structure_is_from": "the Materials Project"}, {"formula": "NbP", "space_group": "I4_1md", "share_of_atoms": 0.25, "formation_energy_eV_per_atom": -1.107, "structure_is_from": "the Materials Project"}, {"formula": "Nb5B6", "space_group": "Cmmm", "share_of_atoms": 0.229, "formation_energy_eV_per_atom": -0.842, "structure_is_from": "the Materials Project"}, {"formula": "Nb3B4", "space_group": "Immm", "share_of_atoms": 0.146, "formation_energy_eV_per_atom": -0.837, "structure_is_from": "the Materials Project"}], "energy_above_that_mixture_meV_per_atom": 68}, "notes_on_the_results": {"notes": ["Through its 3 P, Nb1 shares a face with 1 Nb, and corners with 12 Nb (Nb–P–Nb 81 to 136°). That count leaves out Ge and B.", "The formation energy is relative to bcc Nb, diamond Ge, α-rhombohedral B and black P (measured enthalpies usually start from red P or else from white P, which lies higher).", "No lower state came from starting with parallel spins."]}, "run_times": {"relaxation_and_ground_state": ["The learned potential PET-MAD, first guess at the structure, which DFT may not use (8 atoms): 16 s on 4 vCPUs (AMD EPYC).", "r²SCAN single point, 5 runs (8 atoms): from 9 s (363 k-points, light settings) to 18 s (900 k-points) on 4 vCPUs (AMD EPYC), summing to 64 s.", "r²SCAN relaxation (8 atoms, 363 k-points, 6 steps): 18 s on 4 vCPUs (AMD EPYC).", "r²SCAN single point with band energies (8 atoms, 576 k-points, bands at 184 k-points): 28 s on 4 vCPUs (AMD EPYC).", "Together these used 8.4 vCPU-minutes."]}}